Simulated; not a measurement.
{"what": "The least recoil energy that knocks N off a surface, as in sputtering and in the ion step of plasma atomic layer etching", "surface": "a rearranged form of bare β-Si₃N₄(0001)", "kick": "It's given to the N atom, 25° from the outward normal, towards one azimuth that was drawn at random from those with no atom straight ahead.", "series": "Other records change the material, its ending, the modifier, its coverage, the kicked atoms or the angle.", "method": "Born–Oppenheimer molecular dynamics in plane-wave PAW DFT, with r²SCAN in VASP, a cutoff of 400 eV and no dipole correction. It has Γ alone, Gaussian smearing of 0.08 eV, whose free energy it follows, and the PAW files H, N and Si.", "search": "The kicked atoms are given one common velocity, and the rest start still, at 0 K. Velocity Verlet moves them on VASP's forces, with no thermostat and a time step that keeps each move under about 0.1 Å. As bonds stretch, the electrons are solved again from spin-polarised starts, and a lower state is taken. A trial near the threshold then goes back to about where that state became the lower. The energy that it still gains is added to the outward motion of the kicked atoms and their ligands. A trial ends once the leading atom has turned back, or has come clear, with whatever it carries, by 2.5 Å more than the covalent radii's sum and at least 4 Å, or by 0.8 Å less once it's over the whole slab and pulled by under 0.2 eV/Å. One that does neither in 1.6 ps or 700 steps, or that nears the slab's next image, counts as not leaving. One that is clear counts as leaving if it has energy to spare. That is its kinetic energy along the normal, less the binding that remains and the numerical drift of the total energy, of which a hot molecule, or one with atoms that weren't kicked, is charged only its rise's share. The binding comes from the slab and the fragment calculated apart, each neutral and as it stands. Kicks are tried until one that takes it off and one that doesn't lie within 6%. That assumes that a stronger kick never does less, which can fail where the atom runs into others or can take them with it. Where that seemed likely, a weaker kick was tried too.", "limits": "This is one site and one direction, and counts only the first flight. What leaves is taken to be neutral, and the electrons stay in their lowest state that was found. Their total spin is free to change, which a real flight may be too quick for, and would then cost more. There are no vibrations, which would spread the threshold, and no spin–orbit coupling, which would lower it for a heavy open-shell atom. It isn't the ion energy at which sputtering begins, since an ion passes on only part of its energy, and that has to be turned outwards.", "check_against_measurements": "Three thresholds in r²SCAN were checked against electron-beam damage. A threshold's largest part is the energy to free an atom, which was checked by 24 elements' cohesive energies, without zero-point or spin–orbit terms. In r²SCAN those are a mean of 0.36 eV (6%) off, and the differences between elements 0.51 eV (25%), of which 94% have the right sign. The three thresholds meet the marks that were set beforehand, and those differences miss theirs, of 20%. Neither check has a surface of this sort, so it's unchecked.", "slab": "H₁₈N₆₀Si₄₅, over 150 Å². The slab was cut from the bulk crystal, with five atomic planes. Its lowest layers are held at the bulk's places, and their cut bonds are capped with H. Its top was annealed with the learned potential PET-MAD-S 1.6, and r²SCAN+rVV10 then chose among several forms. This is the cleaved face, whose threefold Si and twofold N atoms have states in the gap. The crystal's own narrow channels run straight through the slab, to its held back. All that, and any count in its name, describes the surface as it was first made. A further search with nothing added, on learned potentials and then in DFT, found a rearranged form, which is the start here. Its energy against the first, in eV a cell, is -1.51 in r²SCAN+rVV10, -1.93 in RPBE and -1.71 in rev-vdW-DF2. Back bonds broken: 3 Si–N. New ones: 9 Si–N. Pairs of tetrahedra that share an edge, which may be unusually reactive: 9, against 0 at first. A real surface needn't have this form. Its lattice is r²SCAN+rVV10's, from our DFT code. Its free atoms were relaxed in r²SCAN in VASP, to a largest force of 0.03 eV/Å.", "threshold_in_r²SCAN": {"eV": 9.72, "between_eV": [9.461, 9.981], "found": "as the middle of those two kicks, to within 2.7%", "the_N_leaves_just_above_it_as": "N", "ratio_to_the_frozen_removal_energy": 1.3}, "the_kicked_atoms": {"about": "In r²SCAN, before the kick. Bonds are judged by distance, up to 1.25 times the covalent radii's sum, but none is counted between a compound's cations, and only one for an H on a non-metal. Bader's charges scatter by about 0.1 e between like atoms.", "kicked_mass_Da": 14.0, "depth_of_the_N_under_the_highest_atom_Å": 0.0, "bonds_to_the_rest_Å": {"N–Si": [1.63, 1.68]}, "Bader_charges_e": {"the_kicked_N": -2.13, "mean_of_the_atoms_that_hold_it": {"Si": 2.95}}, "the_slab's_gap_on_these_k_points_eV": 3.23}, "frozen_removal_energy": {"about": "The energy to take the kicked atoms far away with every atom frozen, theirs and the slab's, as single points on the r²SCAN structure. The slab and the free atoms are each neutral, and each the lowest that a few starting spins led to. The other methods start from r²SCAN's electronic states, and only rVV10 has long-range dispersion. Nothing relaxes, so it's more than a desorption energy.", "eV": {"r²SCAN": 7.46, "r²SCAN+rVV10": 7.54, "PBEsol": 8.0, "RPBE": 7.21, "HSE06": 7.47}, "the_methods": "agree that it costs energy", "spread_eV": 0.79, "spread_%_of_r²SCAN's": 10.6, "moments_in_r²SCAN_μB": {"free N": 3, "the slab that is left": 1.0}}, "trials_in_r²SCAN": [{"kick_eV": 9.461, "outcome": "the N turned back", "after_fs": 68, "steps_calculated": 49, "highest_rise_Å": 2.13, "gained_by_changes_of_spin_state_eV": 0.02, "drift_of_the_total_energy_%_of_the_kick": 0.4}, {"kick_eV": 9.981, "outcome": "N leaves", "after_fs": 75, "steps_calculated": 56, "highest_rise_Å": 2.84, "kinetic_energy_along_the_normal_eV": 0.14, "binding_that_remains_eV": 0.06, "spare_eV": 0.05, "gained_by_changes_of_spin_state_eV": 0.04, "drift_of_the_total_energy_%_of_the_kick": 0.3}, {"kick_eV": 10.53, "outcome": "N leaves", "after_fs": 58, "steps_calculated": 52, "highest_rise_Å": 3.01, "kinetic_energy_along_the_normal_eV": 0.64, "binding_that_remains_eV": 0.06, "spare_eV": 0.54, "gained_by_changes_of_spin_state_eV": 0.08, "drift_of_the_total_energy_%_of_the_kick": 0.4}, {"kick_eV": 11.86, "outcome": "N leaves", "after_fs": 43, "steps_calculated": 47, "highest_rise_Å": 3.02, "kinetic_energy_along_the_normal_eV": 1.89, "binding_that_remains_eV": 0.07, "spare_eV": 1.79, "gained_by_changes_of_spin_state_eV": 0.14, "drift_of_the_total_energy_%_of_the_kick": 0.3}], "the_slowest_flight_that_left": {"about": "In r²SCAN, after the kick of 9.981 eV. The rise, the kinetic energy and the pull are along the normal, for the centre of mass of the kicked atoms with any ligands that hung on them, less any that have broken away. Their moment is that within the PAW spheres, which hold only part of it.", "columns": ["fs", "rise_Å", "kinetic_energy_eV", "the_cell's_potential_energy_eV", "pull_back_eV_per_Å", "moment_μB"], "rows": [[5.5, 0.56, 6.65, 1.53, 5.17, 0.0], [10.93, 1.02, 3.77, 4.23, 6.91, 0.0], [19.22, 1.51, 1.77, 6.05, 2.8, 1.3], [32.82, 2.04, 0.68, 7.21, 1.42, 1.65], [53.47, 2.51, 0.22, 7.99, 0.5, 1.84]], "hardest_pull_eV_per_Å": 6.91, "at_a_rise_of_Å": 1.02, "as_N_comes_clear": {"angle_from_the_normal_deg": 70, "kinetic_energy_of_its_sideways_motion_eV": 1.06, "kinetic_energy_of_the_slab_eV": 0.9, "largest_move_of_an_atom_of_the_slab_Å": 0.56}}, "least_energy_of_a_particle_that_could_give_the_kick": {"about": "By the kinematics of one elastic head-on collision, from the r²SCAN threshold. They hold only for one direct hit from behind the atom, as by an electron that has crossed a thin foil, and aren't thresholds for a plasma's ions.", "an_ion_eV": {"He": 14.1, "Ne": 10.0, "Ar": 12.6, "Kr": 19.8, "Xe": 27.9}, "an_electron_keV": 58.7}, "tests_of_the_method": {"The frozen removal energy in r²SCAN on a shifted 2×2 mesh": {"eV": 7.47, "difference_eV": 0.0, "difference_%": 0.1}, "The frozen removal energy in r²SCAN with harder or semicore PAW files at 600 eV": {"eV": 7.47, "difference_eV": 0.01, "difference_%": 0.1}}, "structure": {"about": "In Å, with atoms counted from 0.", "cell": [[13.158, 0.0, 0.0], [-6.579, 11.395, 0.0], [0.0, 0.0, 21.5]], "symbols": ["Si", "Si", "Si", "Si", "Si", "Si", "Si", "Si", "Si", "N", "N", "N", "N", "N", "N", "N", "N", "N", "N", "N", "N", "Si", "Si", "Si", "Si", "Si", "Si", "Si", "Si", "Si", "N", "N", "N", "N", "N", "N", "N", "N", "N", "N", "N", "N", "H", "H", "H", "H", "H", "H", "H", "H", "H", "H", "H", "H", "H", "H", "H", "H", "H", "H", "Si", "Si", "Si", "Si", "Si", "Si", "Si", "Si", "Si", "N", "N", "N", "N", "N", "N", "N", "N", "N", "N", "N", "N", "Si", "Si", "Si", "Si", "Si", "Si", "Si", "Si", "Si", "N", "N", "N", "N", "N", "N", "N", "N", "N", "N", "Si", "Si", "Si", "Si", "Si", "Si", "Si", "Si", "Si", "N", "N", "N", "N", "N", "N", "N", "N", "N", "N", "N", "N", "N", "N"], "positions": [[1.52, 2.207, 3.197], [1.52, 9.804, 3.197], [8.099, 6.006, 3.197], [3.908, 4.011, 3.197], [10.487, 0.212, 3.197], [-2.672, 7.809, 3.197], [1.152, 5.177, 3.197], [7.731, 1.378, 3.197], [7.731, 8.975, 3.197], [2.193, 3.798, 3.197], [8.772, 0.0, 3.197], [-4.386, 7.597, 3.197], [-0.203, 9.989, 3.197], [6.376, 6.19, 3.197], [-0.203, 2.392, 3.197], [4.609, 2.426, 3.197], [4.609, 10.023, 3.197], [-1.97, 6.225, 3.197], [-4.406, 10.375, 3.197], [2.173, 6.577, 3.197], [8.752, 2.779, 3.197], [5.059, 1.591, 4.649], [5.059, 9.188, 4.649], [-1.52, 5.39, 4.649], [-3.908, 11.183, 4.649], [2.672, 7.384, 4.649], [9.251, 3.586, 4.649], [-1.152, 10.017, 4.649], [5.427, 6.218, 4.649], [-1.152, 2.42, 4.649], [4.386, 0.0, 4.649], [4.386, 7.597, 4.649], [-2.193, 3.798, 4.649], [0.203, 5.205, 4.649], [6.782, 1.406, 4.649], [6.782, 9.003, 4.649], [1.97, 1.372, 4.649], [1.97, 8.969, 4.649], [8.549, 5.171, 4.649], [4.406, 4.818, 4.649], [10.985, 1.02, 4.649], [-2.173, 8.617, 4.649], [4.546, 1.866, 2.36], [4.546, 9.463, 2.36], [-2.033, 5.664, 2.36], [-3.89, 10.602, 2.359], [2.69, 6.803, 2.359], [9.268, 3.005, 2.359], [-0.657, 10.323, 2.36], [5.922, 6.525, 2.36], [-0.657, 2.727, 2.36], [1.971, 1.461, 2.0], [1.971, 9.058, 2.0], [8.55, 5.26, 2.0], [4.328, 4.775, 2.0], [10.907, 0.976, 2.0], [-2.251, 8.573, 2.0], [0.28, 5.159, 2.0], [6.859, 1.361, 2.0], [6.859, 8.958, 2.0], [1.441, 2.179, 6.114], [1.441, 9.777, 6.114], [8.02, 5.979, 6.113], [3.917, 4.001, 6.066], [10.497, 0.203, 6.066], [-2.662, 7.801, 6.066], [1.23, 5.111, 6.068], [7.809, 1.312, 6.068], [7.809, 8.909, 6.067], [2.232, 3.707, 6.085], [8.812, -0.091, 6.085], [-4.347, 7.505, 6.085], [-0.248, 10.093, 6.104], [6.331, 6.295, 6.104], [-0.248, 2.496, 6.104], [4.734, 2.447, 6.146], [4.735, 10.043, 6.146], [-1.845, 6.246, 6.146], [-4.386, 10.367, 6.102], [2.193, 6.569, 6.102], [8.772, 2.771, 6.102], [5.327, 1.724, 7.647], [5.327, 9.32, 7.647], [-1.252, 5.522, 7.647], [-3.886, 11.274, 7.575], [2.693, 7.475, 7.576], [9.272, 3.677, 7.575], [-1.207, 10.127, 7.566], [5.372, 6.329, 7.566], [-1.208, 2.53, 7.566], [4.414, 7.799, 7.794], [0.418, 4.921, 7.626], [6.997, 1.123, 7.626], [6.997, 8.72, 7.626], [1.612, 1.214, 7.514], [1.612, 8.811, 7.514], [8.192, 5.013, 7.513], [4.186, 5.1, 7.317], [10.765, 1.302, 7.317], [-2.393, 8.899, 7.317], [0.411, 0.406, 8.607], [0.411, 8.003, 8.607], [6.99, 4.206, 8.606], [4.402, 4.398, 8.89], [4.401, 11.994, 8.891], [-2.178, 8.196, 8.891], [1.668, 5.195, 8.841], [8.246, 1.398, 8.842], [-4.911, 8.994, 8.841], [9.416, 0.476, 9.496], [-1.064, 6.861, 8.727], [5.915, 5.509, 9.042], [-4.829, 10.684, 8.972], [5.515, 3.063, 8.728], [8.329, 3.088, 8.972], [2.838, 4.274, 9.497], [1.75, 6.886, 8.972], [5.515, 10.659, 8.727], [-2.165, 4.001, 7.793], [-0.664, 1.711, 9.042], [-3.742, 8.073, 9.497], [-0.664, 9.307, 9.041], [-2.165, 11.598, 7.794]], "held_atoms": [0, 1, 2, 3, 4, 5, 6, 7, 8, 9, 10, 11, 12, 13, 14, 15, 16, 17, 18, 19, 20, 21, 22, 23, 24, 25, 26, 27, 28, 29, 30, 31, 32, 33, 34, 35, 36, 37, 38, 39, 40, 41, 42, 43, 44, 45, 46, 47, 48, 49, 50, 51, 52, 53, 54, 55, 56, 57, 58, 59], "kicked_atoms": [109], "direction_of_the_kick": [0.269, 0.326, 0.906], "moves_of_over_0.2_Å_by_the_end_of_the_trial_at_9.981_eV": {"N 98": [-0.11, -0.04, 0.39], "Si 104": [0.35, 0.14, 0.41], "Si 107": [-0.23, -0.01, 0.17], "N 109": [2.37, 2.08, 2.84], "N 117": [0.17, 0.08, 0.17], "N 119": [0.23, 0.12, -0.01]}}, "run_times": ["r²SCAN relaxation in VASP (123 atoms): 305 s on 32 vCPUs (AMD EPYC).", "single point in VASP (r²SCAN), 9 runs (122 to 123 atoms): 78 to 1,046 s each on 32 vCPUs (AMD EPYC, Intel Xeon).", "single points of a free atom or molecule in VASP, in several spin states (r²SCAN), 2 runs (1 atoms): 18 to 43 s each on 16 vCPUs (AMD EPYC, Intel Xeon).", "a leg of a r²SCAN trajectory in VASP, 6 runs (123 atoms): 831 to 4,583 s each on 32 vCPUs (AMD EPYC, Intel Xeon).", "single points in VASP (r²SCAN, r²SCAN+rVV10, PBEsol, RPBE), 2 runs (122 to 123 atoms): 122 to 194 s each on 32 vCPUs (AMD EPYC).", "single points of a free atom or molecule in VASP, in several spin states (r²SCAN, r²SCAN+rVV10, PBEsol, RPBE) (1 atoms): 28 s on 16 vCPUs (AMD EPYC).", "r²SCAN single point in VASP, with Bader's charges by critic2 (123 atoms): 148 s on 32 vCPUs (AMD EPYC).", "single points in VASP (r²SCAN, HSE06), 2 runs (122 to 123 atoms): 410 to 964 s each on 32 vCPUs (AMD EPYC, Intel Xeon).", "single points of a free atom or molecule in VASP, in several spin states (r²SCAN, HSE06) (1 atoms): 52 s on 16 vCPUs (AMD EPYC)."]}